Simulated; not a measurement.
{"formula": "CaCuN", "space_group": "Cmcm", "property": "electric field gradients and quadrupole couplings", "method": {"name": "r²SCAN", "program": "dft", "known_error": "In our tests on 74 crystals, 83 quadrupole couplings of various elements lay typically 10% from the measured ones, and within 25% four times in five, though small ones can be far off."}, "notes": ["The gradients are for atoms at rest. Vzz is the tensor's principal value of largest size. A coupling is the size of eQVzz/h, for the isotope's tabulated quadrupole moment Q (Stone, IAEA, INDC(NDS)-0833, 2021)."], "values": {"sites": {"Ca": {"Vzz_1e21_V_per_m2": -6.53, "asymmetry": 0.29, "isotope": "43Ca", "quadrupole_coupling_size_MHz": 6.44, "highest_NQR_line_MHz": 1.37}, "Cu": {"Vzz_1e21_V_per_m2": -10.8, "asymmetry": 0.09, "Vzz_axis": "towards a neighbouring N", "isotope": "63Cu", "quadrupole_coupling_size_MHz": 57.6, "highest_NQR_line_MHz": 28.8}, "N": {"Vzz_1e21_V_per_m2": -3.01, "asymmetry": 0.2, "isotope": "14N", "quadrupole_coupling_size_MHz": 1.49, "highest_NQR_line_MHz": 1.19}}}, "structure": {"cell": {"a": 4.732, "b": 9.296, "c": 4.643}, "sites": [["Ca", "4c", 0, 0.2907, 0.25], ["Cu", "4a", 0, 0, 0], ["N", "4c", 0, 0.8411, 0.25]], "relaxed_in": "r²SCAN", "starting_structure": "a calculated one from the Open Quantum Materials Database"}, "ground_state": {"method": "r²SCAN", "program": "dft", "energy_above_hull_meV_per_atom": 78, "magnetic_order": "none"}, "notes_on_the_results": {"notes": ["Among the atoms of Cu, Vzz lies along 2 different directions.", "By Löwdin's projections, Cu's d orbitals hold 9.62 electrons, and dxy + dx²−y² − (dxz + dyz)/2 − dz² is +0.25, with z along the axis of Vzz. These counts move charge from anions to cations, so they compare only between sites with like neighbours, and to about 0.03 electron. A positive imbalance makes Vzz more positive, but uneven p orbitals, which aren't counted, often outweigh it.", "The remaining notes are on the crystal's structure and ground state.", "The crystal's relaxation began in space group Cmc2_1 with 6 atoms in the primitive cell, and ended within 0.03 Å of the higher symmetry of space group Cmcm.", "The crystal lies 78 meV per atom above another structure of this formula, one from Alexandria in space group P4_2/mmc.", "At its size, the gap in r²SCAN is typically 20 to 40% too narrow, by our tests, and can be under half the real one."]}, "run_times": {"this_property": ["r²SCAN single point with electric field gradients (6 atoms, 360 k-points): 16 s on 4 vCPUs (Intel Xeon).", "r²SCAN single point (6 atoms, 360 k-points): 21 s on 4 vCPUs (Intel Xeon).", "Together these used 2.5 vCPU-minutes."]}}